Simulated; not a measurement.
{"formula": "BaVN2", "space_group": "Cmce", "property": "large polarons", "method": {"name": "r²SCAN, by Fröhlich's model and Feynman's solution of it, from the band masses, the Born charges and the vibrations at Γ", "program": "dft", "known_error": "In our tests on six simple semiconductors and halides, the electrons' coupling lay within 20% of the value that follows from measurements in five (listed by Devreese, arXiv:cond-mat/0004497) and was half of it in CuCl (whose measured phonon we took from memory), and holes, edges of d or f bands and compounds of Pb, Bi or Po weren't tested."}, "notes": ["Masses are in electron masses, at the polar phonons' energy from each band edge, and α is the Fröhlich coupling. The model leaves out short-range forces, which can trap a carrier whatever its α.", "Here k is in the reciprocal vectors of the cell that is given."], "caution": "Some of these results are doubtful; see the notes after them.", "structure": {"cell": {"a": 5.785, "b": 11.855, "c": 7.709}, "sites": [["Ba", "8f", 0, 0.1692, 0.0701], ["V", "8f", 0, 0.0549, 0.642], ["N", "8e", 0.25, 0.3838, 0.25], ["N", "8f", 0, 0.1032, 0.412]], "relaxed_in": "r²SCAN", "starting_structure": "a calculated one from the Materials Project"}, "values": {"electron_frohlich_coupling": 1.2, "electron_polaron_binding_meV": 36, "electron_polaron_mass_m_e": 2.8, "hole_frohlich_coupling": 0.93, "hole_polaron_binding_meV": 28, "hole_polaron_mass_m_e": 1.8, "mean_longitudinal_polar_phonon_meV": 29}, "ground_state": {"method": "r²SCAN", "program": "dft", "energy_above_hull_meV_per_atom": 25, "magnetic_order": "none"}, "notes_on_the_results": {"notes": ["ε∞ is 13.59 and ε₀ is 24.5, and 1/ε∞ − 1/ε₀, as a mean over directions, is 0.0342. The longitudinal polar modes that screen most lie between 16 and 95 meV. One mean stands for them only roughly.", "Electrons, at a point near k = (0.4, 0, 0.22): the conductivity mass is 2.2, and α uses ⟨√m⟩² = 2.2. Summed over the polar modes, α is 1.20, and with a mean phonon of 29 meV the length √(ħ/2mω) is 7.6 Å. The polaron is bound by 35.7 meV, and its mass is 2.8. With the band's anisotropy, the coupling adds to the polaron's mass, to first order, as α = 1.42 would in a round band. By direction and band, the masses run from about 0.89 to 6.2 or more, so one mass stands for them only roughly.", "Holes, at Γ: the conductivity mass is 1.5, and α uses ⟨√m⟩² = 1.5. Summed over the polar modes, α is 0.93, and with a mean phonon of 29 meV the length √(ħ/2mω) is 9.4 Å. The polaron is bound by 27.6 meV, and its mass is 1.8.", "Each band within 0.12 eV of an edge is calculated out to 0.4 Å⁻¹ from it, and interpolated smoothly between the calculated directions. The conductivity mass is from the carriers' mean squared speed in those bands, by Boltzmann's weights. Their kT is set to two fifths of the phonons' energy, so that a parabolic band's current would be carried at that energy.", "For the coupling and the range of masses, a band is taken as a parabola in each direction, which understates α and the polaron's mass where it flattens further out. Where it doesn't reach the phonons' energy, the parabola is fitted where it comes nearest to that, and is rough. In the coupling, a split-off band counts by its Boltzmann factor at 300 K, or is left out if it's over 0.04 eV away and flat in some direction. A polaron's mass is the conductivity mass times the factor that Feynman's whole solution gives for the ellipsoid that best fits its band.", "With so narrow a calculated gap, ε∞ and a light band's mass can be far off, and the polarons' values with them.", "The remaining notes are on the crystal's structure and ground state.", "In r²SCAN, a gap as narrow as this crystal's is often half the real one, or less."]}, "run_times": {"this_property": ["r²SCAN DFPT Γ-point phonons, permittivity and Born charges with their ground state (16 atoms, 160 k-points, further k-points of its own for the field's response): 85 s on 16 vCPUs (AMD EPYC).", "r²SCAN single point with band energies, 2 runs (16 atoms, 96 k-points): 8 s (bands at 56 k-points) and 10 s (bands at 197 k-points) on 16 vCPUs (AMD EPYC).", "r²SCAN single point with band energies (16 atoms, 96 k-points, bands at 1 k-point): 18 s on 4 vCPUs (Intel Xeon).", "Together these used 29 vCPU-minutes."]}}